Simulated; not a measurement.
{"material": "amorphous Hf₄₀Si₃₄Al₂₆ oxide", "nominal_atomic_percent": {"Al": 9.06, "Hf": 13.94, "O": 65.16, "Si": 11.85}, "how_its_cells_were_made": "The learned potential PET-MAD-S 1.6 cooled 6 melts of about 100 atoms (starting temperature 3900 to 4400 K) at 85 to 98 K/ps, with its pressure corrected to DFT's, to 45% of their starting temperature, and then to 300 K in a few ps. VASP, in r²SCAN+rVV10 without spin, then relaxed each glass's atoms and volume at 0 K. Springs kept the hot anions from pairing. So fast a quench leaves more disorder than a real glass has, and the composition may really crystallise or unmix.", "cell": "Number 4 of 6. One cell's values scatter about the glass's.", "atoms_in_the_cell": {"Al": 8, "Hf": 14, "O": 64, "Si": 12}, "structure": {"method": "A learned potential's quench, last relaxed in r²SCAN+rVV10 by our DFT code.", "cubic_cell_side_angstrom": 10.769, "positions_angstrom": {"Al": [[0.32, 3.69, 3.42], [5.93, 3.04, 3.97], [3.49, 4.08, 2.27], [8.93, 10.37, 6.59], [0.44, 1.73, 6.34], [6.78, 7.95, 8.58], [6.68, 9.54, 5.23], [9.97, 2.6, 1.14]], "Hf": [[0.61, 0.11, 2.69], [3.97, 4.08, 10.11], [2.72, 2.79, 4.92], [1.11, 7.12, 3.83], [3.91, 9.13, 10.29], [9.52, 5.82, 2.01], [3.32, 9.96, 4.01], [8.68, 8.71, 1.24], [3.1, 0.95, 8.38], [4.35, 8.71, 7.01], [1.04, 9.23, 7.18], [7.0, 4.65, 8.12], [8.03, 1.86, 9.57], [5.01, 1.11, 1.06]], "O": [[6.13, 3.9, 10.56], [6.63, 1.0, 10.59], [7.29, 0.29, 6.19], [1.16, 7.43, 7.86], [5.33, 9.66, 0.9], [2.97, 9.5, 8.37], [6.3, 2.64, 2.22], [8.53, 4.42, 6.76], [0.62, 2.93, 5.05], [3.07, 2.71, 9.15], [2.14, 0.83, 4.05], [9.64, 8.96, 7.69], [2.67, 5.36, 8.53], [1.59, 9.09, 3.23], [7.0, 4.37, 4.22], [4.89, 0.56, 7.48], [3.78, 0.39, 10.3], [2.19, 1.55, 6.65], [5.66, 2.12, 5.46], [10.7, 7.86, 5.36], [3.92, 2.86, 0.99], [8.18, 6.61, 5.2], [7.79, 8.87, 9.76], [10.09, 9.73, 10.31], [1.31, 0.14, 0.82], [8.3, 2.73, 0.72], [10.19, 1.57, 10.46], [4.9, 9.65, 5.27], [10.55, 4.16, 1.57], [8.74, 3.79, 9.14], [2.97, 6.7, 4.21], [7.35, 6.38, 8.82], [6.68, 9.68, 3.42], [5.75, 6.77, 4.4], [6.93, 7.87, 1.64], [2.75, 7.74, 0.23], [4.36, 0.3, 2.73], [2.5, 9.2, 5.87], [1.0, 6.66, 1.88], [1.05, 0.16, 8.83], [10.59, 0.08, 6.15], [4.24, 3.18, 3.66], [5.11, 8.28, 9.03], [10.6, 5.41, 3.82], [2.77, 5.08, 0.66], [4.52, 5.51, 2.43], [6.47, 8.62, 6.93], [4.45, 8.24, 2.84], [8.65, 0.25, 8.44], [6.11, 5.33, 6.45], [10.57, 2.0, 2.69], [0.13, 4.96, 7.87], [3.31, 4.25, 6.18], [9.48, 7.14, 0.58], [10.2, 2.42, 7.54], [0.81, 6.14, 10.11], [9.66, 10.16, 2.22], [6.81, 2.32, 7.94], [8.49, 9.2, 5.25], [2.03, 3.85, 3.21], [4.91, 4.65, 8.38], [3.96, 6.83, 6.85], [7.74, 5.0, 1.73], [9.37, 7.67, 3.14]], "Si": [[6.14, 1.36, 6.78], [9.17, 7.79, 4.78], [0.37, 0.26, 10.29], [3.84, 5.28, 7.28], [1.15, 5.98, 8.55], [1.85, 6.44, 0.54], [6.83, 5.7, 5.08], [9.05, 9.56, 9.07], [9.67, 3.92, 7.76], [5.87, 8.91, 2.26], [7.04, 3.69, 1.16], [4.43, 6.69, 3.48]]}}, "density": {"method": "The volume that VASP's r²SCAN+rVV10 gave after the learned potential's quench.", "known_error": "It was 4% from the measured density (root mean square) in 45 oxide glasses and dense films.", "g_per_cm3": 5.42}, "thermal_conductivity": {"method": "Calculated by the harmonic theory of Allen and Feldman, in r²SCAN+rVV10 without spin, by our plane-wave PAW DFT code. That relaxed the cell's atoms again at its volume, to 0.003 eV/Å, and found its force constants by perturbation theory, at 500 eV and Γ. They were interpolated to 4×4×4 wavevectors, with the long-ranged forces of the Born charges. A mode's diffusivity sums its couplings to the others by the heat flux, and we gave that sum's delta function a Gaussian's standard deviation of 1.4 meV, which is four spacings of the lower half of the modes. The modes have Bose–Einstein statistics, and the structure is frozen at every temperature. Anharmonicity, the long free paths of sound waves, any electrons' heat and a film's interfaces are left out.", "known_error": "It usually reads low, and it failed its check on films. For about 55 bulk oxide glasses at room temperature, it gave a median 0.8 of the measured value, and 0.65 to 1.1 for eight in ten. About a quarter of those were measured as diffusivities, which we multiplied by our own heat capacities. For 19 oxide and nitride films the median was 0.8 too, but that range was 0.5 to 1.6, and it predicted the changes between one laboratory's films no better than assuming none. In–Zn and In–Ga–Zn oxides read 0.45 to 0.75, and no oxide of Hf or Zr could be checked. Other temperatures are nearly unchecked, and the cold values can be much lower still, as Si₃N₄'s was at 100 K.", "at_300_k_w_per_m_k": 0.7, "along_x_y_and_z_at_300_k_w_per_m_k": [0.721, 0.677, 0.703], "by_temperature_w_per_m_k": {"100 K": 0.339, "150 K": 0.472, "200 K": 0.57, "250 K": 0.644, "300 K": 0.7, "400 K": 0.776, "500 K": 0.822, "600 K": 0.851}}, "dielectric_response": {"method": "Perturbation theory in r²SCAN+rVV10 by our DFT code, on a shifted 2×2×2 mesh, with the ions' part from the harmonic modes at Γ. One soft mode can dominate that part in a cell.", "known_error": "These weren't themselves checked against measurements. In 356 oxide cells both constants were a median 2% above those of a method in VASP, whose static constant erred by about 25% against measured oxides. That one was 1.6 to 1.8 times too high for five of nine films with much La or Zr, and only 0.4 to 0.6 of the four highest measured constants, those of Nb₂O₅, SrTa₂O₆, LaLuO₃ and a bismuth borate.", "electronic_dielectric_constant": 3.15, "static_dielectric_constant": 9.38, "mean_born_charges_e": {"Al": 2.9, "Hf": 4.55, "O": -2.01, "Si": 3.47}}, "run_times": ["r²SCAN+rVV10 relaxation, perturbation theory with a field and Allen–Feldman sums in our DFT code (98 atoms): 631 s on 16 vCPUs (AMD EPYC)."]}